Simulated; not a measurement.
{"formula": "BaMgF4", "space_group": "Cmc2_1", "property": "the elastic constants, and the bulk, shear and Young's moduli", "method": {"name": "small strains, starting from the crystal as relaxed in optB88-vdW", "program": "VASP 6.6.1", "run_in": "optB88-vdW", "as_run": ["VASP strained the relaxed crystal, in optB88-vdW."], "by_quantity": ["bulk modulus: optB88-vdW, Hill's mean"], "in_general": "The cell is strained slightly along each independent direction, its atoms are relaxed, and the elastic constants are read from the stresses, in the ground state's own method and magnetic order. The moduli are Hill's means for a dense polycrystal at 0 K. They say how a perfect crystal gives at first, and nothing of when it yields or breaks. Our DFT code, VASP or ABINIT gives the forces and stresses, and our own scripts fit the constants to them. Outside our DFT code they also relax the atoms, and they correct VASP's stress for its cutoff."}, "notes": ["VASP strained the relaxed crystal, in optB88-vdW."], "structure": {"cell": {"a": 4.141, "b": 14.538, "c": 5.841}, "sites": [["Ba", "4a", 0, 0.1483, 0], ["Mg", "4a", 0, 0.414, 0.0374], ["F", "4a", 0, 0.0792, 0.5466], ["F", "4a", 0, 0.303, 0.2343], ["F", "4a", 0, 0.3334, 0.7708], ["F", "4a", 0, 0.4742, 0.3502]], "relaxed_in": "optB88-vdW", "starting_structure": "a measured one from the Crystallography Open Database"}, "values": {"bulk_modulus_in_GPa": 60, "shear_modulus_in_GPa": 32, "Young's_modulus_in_GPa": 82}, "notes_on_the_results": {"notes": ["Elastic constants in GPa (atoms relaxed under strains of about 1%, x along a and y in the plane of a and b): C₁₁ = 137, C₁₂ = 35.6, C₁₃ = 64.9, C₂₂ = 79.6, C₂₃ = 27.4, C₃₃ = 97.9, C₄₄ = 23.2, C₅₅ = 53.4, C₆₆ = 31.8.", "A polycrystal, by Hill's mean: bulk modulus 59.9 GPa, shear modulus 32.3 GPa, Young's modulus 82.2 GPa, Poisson's ratio 0.27."]}, "run_times": {"this_calculation": ["The learned potential PET-OMat, finite-difference Hessian to precondition DFT's relaxation, 7 runs (12 atoms): 9 to 15 s each on 4 vCPUs (AMD EPYC), summing to 81 s.", "VASP, optB88-vdW relaxation in a fixed cell for the elastic constants, 7 runs (12 atoms, 135 k-points): from 2.9 min (2 steps) to 6.4 min (3 steps) on 16 vCPUs, summing to 33 min.", "Together these used 9.0 vCPU-hours."]}}